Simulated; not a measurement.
{"formula": "Ba3Sr3Sb2N2", "space_group": "P6_3/mmc", "property": "point defect", "of": {"defect": "N vacancy"}, "method": {"name": "DD-RSH-CAM supercell at one k-point, with the atoms held where r²SCAN+rVV10 left them after a search in PBEsol, and corrected for its size", "program": "VASP 6.6.1, with our DFT code for the band gap and the permittivities, and pydefect 0.10.1 for the correction", "known_error": "Seven anion vacancies' levels were 0.2 eV from measured ones on average."}, "notes": ["Charges from +3 to +1 were calculated, in a supercell of 60 atoms whose images lie 12.6 Å apart. There, at one mean-value k-point, away from Γ, VASP relaxed five defect structures with PBEsol, and then, with r²SCAN+rVV10, the best at each charge that the defect held. A relaxation stops, often at its first step in the second functional, once it is predicted to gain under 4 meV more in the first or 8 meV in the second, and that gain is counted. One that runs out of steps may have up to 50 meV left. The size correction (after Kumagai and Oba) uses a static permittivity of 28 to 36 by axis.", "The remaining notes are on the crystal's structure and ground state.", "Without spin–orbit coupling, a narrow gap in r²SCAN+rVV10 of a compound of Sb, Te, Hg or Tl can be too wide as well as too narrow."], "caution": "Some of these results are doubtful; see the notes after them.", "structure": {"cell": {"a": 7.428, "c": 12.553}, "sites": [["Ba", "6h", 0.8277, 0.6554, 0.25], ["Sr", "6g", 0.5, 0, 0], ["Sb", "2a", 0, 0, 0], ["Sb", "2c", "1/3", "2/3", 0.25], ["N", "4f", "1/3", "2/3", 0.6147]], "relaxed_in": "r²SCAN+rVV10", "starting_structure": "a calculated one from the Materials Project"}, "values": {"host_band_gap_eV": 1.43, "stable_charges": [3, 2, 1, 0], "further_charges_may_be_stable": true, "transition_levels": [{"charges": "+3/+2", "above_valence_band_eV": 0.16, "below_conduction_band_eV": 1.27}, {"charges": "+2/+1", "above_valence_band_eV": 1.14, "below_conduction_band_eV": 0.29}, {"charges": "+1/0", "above_valence_band_eV": null, "below_conduction_band_eV": null}]}, "ground_state": {"method": "r²SCAN+rVV10", "program": "our DFT code", "energy_above_hull_meV_per_atom": 12, "magnetic_order": "none"}, "notes_on_the_results": {"notes": ["VASP then ran DD-RSH-CAM on three of the defect's structures and on the perfect cell, with the atoms held. Those are the states that were stable in r²SCAN or might become so, and the hybrid hasn't tested any other charge. The valence-band top is the perfect cell's highest level, moved by r²SCAN's step from its k-point to the true top, and the gap of 1.4 eV is DD-RSH-CAM's by our DFT code. These values leave out spin–orbit coupling, which narrows the ground state's gap by 0.06 eV. DD-RSH-CAM's share of exact exchange falls from 100% at short range to 12% at long range, which is the inverse of the crystal's electronic permittivity, and is half way between at 0.4 Å.", "As the Fermi level rises through the gap, the defect's charge goes from +3 to +2, then +1, then 0. (+3/+2) lies 0.16 eV above the valence-band top and 1.27 eV below the conduction-band bottom. (+2/+1) lies 1.14 eV above the valence-band top and 0.29 eV below the conduction-band bottom. (+1/0) isn't settled: at a charge of 0, its electron might trap itself in so polar a crystal, and no distortion that would trap it was calculated. It isn't known whether the defect can turn negative.", "Counting from the valence-band top, the study from r²SCAN+rVV10's energies, in HSE06's gap of 1.3 eV, has (+3/+2) at 0.04 eV; (+2/+1) at 1.08 eV; (+1/0) not settled. That puts (+3/+2) 1.31 eV and (+2/+1) 0.27 eV below HSE06's conduction-band bottom.", "At a charge of +3, its 3 nearest Sr (at first 2.58 Å away) move about 0.2 Å outwards, and its 3 nearest Ba (at first 2.68 Å away) move about 0.3 Å outwards. At a charge of +2, with one unpaired electron and 82% of the atoms' spin on three Ba, three Sr and two N, its 3 nearest Sr (at first 2.58 Å away) move about 0.15 Å outwards, and its 3 nearest Ba (at first 2.68 Å away) move about 0.25 Å outwards. At a charge of +1, its 3 nearest Sr (at first 2.58 Å away) move about 0.1 Å outwards, and its 3 nearest Ba (at first 2.68 Å away) move about 0.2 Å outwards.", "That near the valence-band top, and at so high a charge, (+3/+2) may not lie in the gap at all, given the error of the correction for the cell's size."]}, "run_times": {"this_property": ["Our DFT code, r²SCAN DFPT permittivity and Born charges with their ground state (20 atoms, 75 k-points, further k-points of its own for the field's response): 2.6 min on 16 vCPUs (AMD EPYC).", "Our DFT code, RPA@r²SCAN dielectric matrix at one q-point with its ground state (20 atoms, 4 k-points, 2,502 empty bands, 100 eV screening cutoff): 96 s on 16 vCPUs (AMD EPYC).", "Our DFT code, DD-RSH-CAM single point (20 atoms, 48 k-points): 2.5 min on 32 vCPUs (Intel Xeon).", "Our DFT code, DD-RSH-CAM's screened stand-in single point with band energies (20 atoms, 48 k-points, bands at 2 k-points): 2.3 min on 32 vCPUs (AMD EPYC).", "Our DFT code, r²SCAN single point, 2 runs (20 atoms): 14 s (18 k-points) and 14 s (75 k-points) on 4 vCPUs (Intel Xeon 6975P-C).", "Our DFT code, r²SCAN single point with band energies, 2 runs (20 atoms, 75 k-points): 14 s (bands at 3 k-points) and 87 s (bands at 48 k-points) on 4 vCPUs (Intel Xeon).", "Our DFT code, HSE06 single point with band energies (20 atoms, 48 k-points, bands at 2 k-points): 4.2 min on 32 vCPUs (Intel Xeon).", "Our DFT code, r²SCAN single point with band energies (20 atoms, 48 k-points, bands at 4 k-points): 29 s on 4 vCPUs (Intel Xeon).", "Our DFT code, r²SCAN DFPT Γ-point phonons, permittivity and Born charges with their ground state (20 atoms, 75 k-points, further k-points of its own for the field's response): 6.2 min on 16 vCPUs (Intel Xeon).", "pydefect, finite-size charge corrections, 11 runs: 2 to 3 s each on 4 vCPUs (AMD EPYC), summing to 26 s.", "Its runs, timed or not, include those on the perfect crystal, and the semilocal search for the defect's structures."]}}